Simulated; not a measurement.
{"formula": "Ba2Cd2P3", "space_group": "C2/m", "property": "band gap", "method": {"name": "HSE06, without phonons or spin–orbit coupling, but for the values that name the coupling", "program": "dft", "known_error": "In our tests on 27 semiconductors to which it gave under 1 eV, HSE06 missed the measured gap by 0.2 eV on average."}, "notes": ["Coordinates of k are in the reciprocal axes of the conventional cell."], "values": {"band_gap_eV": 0.88, "gap_type": "direct", "valence_top_at": "zone-boundary point k = (1, 0, 0)", "conduction_bottom_at": "zone-boundary point k = (1, 0, 0)", "least_direct_gap_eV": 0.88, "band_gap_with_spin_orbit_eV": 0.88}, "structure": {"cell": {"a": 16.911, "b": 4.439, "c": 12.427, "beta": 126.87}, "sites": [["Ba", "4i", 0.1103, 0, 0.4549], ["Ba", "4i", 0.2284, 0, 0.829], ["Cd", "4i", 0.0911, 0, 0.1511], ["Cd", "4i", 0.4585, 0, 0.1835], ["P", "4i", 0.1149, 0, 0.9602], ["P", "4i", 0.3507, 0, 0.7043], ["P", "4i", 0.4345, 0, 0.3906]], "relaxed_in": "r²SCAN+rVV10", "starting_structure": "a calculated one, made by putting other elements into a structure from the Materials Project or the Crystallography Open Database and relaxing it with the learned potential PET-OMat"}, "ground_state": {"method": "r²SCAN+rVV10", "program": "dft", "energy_above_hull_meV_per_atom": 0, "band_gap_eV": 0.48, "magnetic_order": "none"}, "notes_on_the_results": {"notes": ["Spin–orbit coupling doesn't change the gap in r²SCAN on this structure, and so is taken not to change HSE06's."]}, "run_times": {"this_property": ["HSE06 single point with band energies (14 atoms, 48 k-points, bands at 4 k-points): 43 s on 16 vCPUs (Intel Xeon).", "r²SCAN single point (14 atoms, 30 k-points): 20 s on 4 vCPUs (Intel Xeon).", "r²SCAN single point (14 atoms, 108 k-points): 12 s on 16 vCPUs (Intel Xeon).", "r²SCAN single point with band energies, 3 runs (14 atoms, 81 k-points): from 10 s (bands at 20 k-points) to 26 s (bands at 115 k-points) on 16 vCPUs (Intel Xeon), summing to 48 s.", "r²SCAN+SOC single point with band energies (14 atoms, 40 k-points, with a search for the band edges over many further k-points): 38 s on 16 vCPUs (Intel Xeon).", "Together these used 39 vCPU-minutes.", "Of these, the runs added for a study of the band edges with spin–orbit coupling (methods run: r²SCAN, r²SCAN+SOC) used 27 vCPU-minutes.", "A calculation may also rest on runs that weren't added for it."]}}